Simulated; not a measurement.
{"material": "Cmcm BaPd(010) on Fm-3m PtIn₂(110)", "family": "joints between two conductors", "design": {"substrate": "PtIn2", "film": "BaPd", "fit": 1}, "method": "One abrupt interface between two stoichiometric slabs in vacuum, at 0 K, with the film strained to the substrate. Indices are on the axes of each space group's standard setting. Each crystal was relaxed beforehand in r²SCAN+rVV10 in VASP. The learned potential PET-MAD ranked its faces and endings, and with D3 chose the arrangement, and but for magnetic metals and some other magnets set the film's thinning and inner displacements and each slab's far face, which DFT holds as they are. r²SCAN+rVV10 in our DFT code (PAW, 480 eV, dipole correction) relaxed up to 6 Å on each side of the interface, and the same atoms of each slab alone, for up to three pairs of endings. The values are those of the pair with the highest work of separation less the cost of its two cuts, which is the potential's less what the bare slabs gain in DFT.", "check_against_measurements": {"summary": "The works were compared with published values for 30 pairs. The 6 pairs of solid elements, whose values rest on estimated surface energies, were 0.27 J/m² off (root mean square), but the 24 of a metal on a carbide, nitride or boride, mostly measured as liquid drops and then raised by 28% (the median by which the solid metals' calculated surface energies exceed their liquids' measured surface tensions), were 1.3 J/m² too high on average, and their differences hardly beat predicting none (1.15 against 1.26 J/m²). The work functions of 41 faces, nearly all of elements, were 0.31 eV off, and 0.11 eV too low on average. Works between other compounds, and the distance, are unchecked. About a fifth of the library was added after this comparison: most of its magnets, ordered alloys and semimetals, every crystal of over 24 atoms, and those with Pr, Nd or a noble gas.", "properties": {"work of separation": {"bar": "missed, with an error in a change of 1.18 J/m², against a bar of 0.45 and 1.44 for predicting no change", "least_change_taken_as_resolved": "1.45 J/m²"}, "contact potential": {"bar": "missed, with an error in a change of 0.41 eV, against a bar of 0.30 and 0.82 for predicting no change", "least_change_taken_as_resolved": "0.45 eV"}}}, "warnings": ["Nothing tests how far the two crystals would react in time, or whether this interface could be grown. Other faces, endings or oxygen contents can give very different values."], "substrate": {"formula": "PtIn2", "space_group": "Fm-3m", "lattice_lengths_A": [6.387, 6.387, 6.387], "face": "(110)", "cells_in_the_ending": 1, "outer_planes_before_relaxing": "PtIn₂, PtIn₂ at 2.3 Å", "on_the_relaxed_bare_face": "each element's outermost atom lies at a depth of 0.0 Å for In and 0.2 Å for Pt", "bare_work_function_eV": 4.45}, "film": {"formula": "BaPd", "space_group": "Cmcm", "lattice_lengths_A": [4.395, 11.812, 4.611], "face": "(010)", "cells_in_the_ending": 1, "outer_planes_before_relaxing": "Ba, Pd at 0.8 Å, Pd at 2.5 Å", "on_the_relaxed_bare_face": "each element's outermost atom lies at a depth of 0.0 Å for Ba and 1.0 Å for Pd", "note": "The lattice lengths are the unstrained crystal's, and the bare levels the strained film's.", "bare_work_function_eV": 2.08}, "fit": "3 cells of BaPd(010) on 2 of PtIn₂(110), with [001] along [1-10], in 57.7 Å² and 60 atoms; the film is strained by −2.1% and −3.1% in the plane and +3.8% along its normal", "values": {"work_of_separation_J_per_m2": 1.37, "shortest_distance_across_A": 2.9, "contact_potential_eV": -2.37}, "standard_errors": {}, "definitions": {"work_of_separation_J_per_m2": "The energy to part the interface into two relaxed slabs, with the film still strained.", "shortest_distance_across_A": "The shortest distance between an atom of the substrate and one of the film.", "contact_potential_eV": "The film's work function less the substrate's, on the bare faces that join."}, "search": ["the learned potential PET-MAD, with D3's dispersion, relaxed 32 placings, and has a work of separation of 1.52 J/m² for this one", "PtIn₂ ends, before relaxing and in one cell of its face, in PtIn₂, PtIn₂ at 2.3 Å", "BaPd ends, before relaxing and in one cell of its face, in Ba, Pd at 0.8 Å, Pd at 2.5 Å"], "other_endings": [], "bonding": "shortest distance across 2.90 Å (Pd–In, the film's atom first); contacts within 1.17 times their covalent radii and 0.7 Å of both atoms' shortest: Pd–In 6.9 per nm² at 2.90–2.91 Å, Ba–Pt 3.5 per nm² at 2.97 Å, Ba–In 13.9 per nm² at 3.49–3.55 Å", "structure": {"cell_A": [[4.516, 0.0, 0.0], [0.0, 12.774, 0.0], [0.0, 0.0, 38.4]], "symbols": "Pt In In Pt In In Pt In In Pt In In Pt In In Pt In In Pt In In Pt In In Pt In In Pt In In Pt In In Pt In In Ba Pd Pd Ba Ba Pd Pd Ba Ba Pd Pd Ba Ba Pd Pd Ba Ba Pd Pd Ba Ba Pd Pd Ba", "substrate_atoms": 36, "positions_from_the_learned_potential_A": [[2.26, 3.19, 7.78], [4.51, 4.73, 7.67], [4.51, 1.64, 7.67], [4.52, 12.77, 9.91], [2.26, 1.58, 9.95], [2.26, 4.8, 9.95], [2.26, 3.19, 12.18], [0.0, 4.79, 12.18], [0.0, 1.6, 12.18], [4.51, 0.08, 14.42], [2.26, 1.68, 14.53], [2.26, 4.72, 14.52], [2.26, 3.2, 17.02], [4.52, 4.74, 16.7], [0.0, 1.66, 16.7], [4.51, 12.67, 18.69], [2.26, 1.37, 19.18], [2.26, 5.04, 19.18], [2.26, 9.58, 7.78], [4.51, 11.12, 7.67], [4.51, 8.03, 7.67], [4.52, 6.38, 9.91], [2.26, 7.97, 9.95], [2.26, 11.19, 9.95], [2.26, 9.58, 12.18], [0.0, 11.18, 12.18], [0.0, 7.98, 12.18], [4.52, 6.31, 14.43], [2.26, 7.9, 14.34], [2.26, 11.27, 14.33], [2.26, 9.59, 16.48], [0.0, 11.13, 16.52], [0.0, 8.05, 16.52], [4.51, 6.51, 18.68], [2.25, 8.13, 18.85], [2.25, 11.05, 18.85], [2.25, 5.33, 30.73], [4.51, 3.19, 29.76], [2.25, 3.2, 28.16], [4.5, 5.33, 27.31], [2.25, 3.2, 24.63], [4.51, 5.29, 23.86], [2.25, 5.2, 22.1], [4.51, 7.4, 21.49], [2.25, 9.58, 30.73], [4.51, 7.45, 29.76], [2.25, 7.46, 28.16], [4.5, 9.58, 27.31], [2.24, 7.49, 24.62], [4.5, 9.59, 23.74], [2.25, 9.59, 21.45], [4.51, 11.77, 21.49], [2.25, 1.07, 30.73], [4.51, 11.71, 29.76], [2.25, 11.72, 28.16], [4.5, 1.07, 27.31], [2.24, 11.69, 24.61], [4.5, 1.12, 23.85], [2.25, 1.2, 22.09], [4.51, 3.21, 21.13]], "relaxed_positions_A": [[2.26, 3.19, 7.78], [4.51, 4.73, 7.67], [4.51, 1.64, 7.67], [4.52, 12.77, 9.91], [2.26, 1.58, 9.95], [2.26, 4.8, 9.95], [2.26, 3.19, 12.18], [0.0, 4.79, 12.18], [0.0, 1.6, 12.18], [4.52, 0.07, 14.44], [2.26, 1.68, 14.51], [2.26, 4.71, 14.51], [2.26, 3.2, 17.02], [4.51, 4.74, 16.69], [-0.0, 1.65, 16.69], [4.51, 12.71, 18.72], [2.25, 1.4, 19.21], [2.25, 5.0, 19.21], [2.26, 9.58, 7.78], [4.51, 11.12, 7.67], [4.51, 8.03, 7.67], [4.52, 6.38, 9.91], [2.26, 7.97, 9.95], [2.26, 11.19, 9.95], [2.26, 9.58, 12.18], [0.0, 11.18, 12.18], [0.0, 7.98, 12.18], [4.52, 6.32, 14.44], [2.26, 7.92, 14.36], [2.26, 11.24, 14.36], [2.26, 9.58, 16.55], [-0.0, 11.14, 16.56], [-0.0, 8.02, 16.55], [4.51, 6.46, 18.72], [2.25, 8.11, 18.88], [2.25, 11.06, 18.88], [2.25, 5.33, 30.76], [4.51, 3.2, 29.78], [2.25, 3.21, 28.19], [4.51, 5.33, 27.34], [2.25, 3.2, 24.66], [4.51, 5.3, 23.87], [2.25, 5.22, 22.11], [4.51, 7.43, 21.53], [2.25, 9.59, 30.76], [4.51, 7.45, 29.78], [2.25, 7.46, 28.19], [4.51, 9.59, 27.34], [2.25, 7.48, 24.68], [4.5, 9.59, 23.82], [2.26, 9.59, 21.38], [4.51, 11.74, 21.53], [2.25, 1.07, 30.76], [4.51, 11.71, 29.78], [2.25, 11.72, 28.19], [4.51, 1.07, 27.34], [2.25, 11.69, 24.68], [4.51, 1.1, 23.87], [2.25, 1.18, 22.11], [4.51, 3.2, 21.17]], "largest_force_eV_per_A": 0.023}, "run_times": ["structure search with the learned potential PET-MAD and D3 (60 atoms): 92 s on 16 vCPUs (AMD EPYC).", "r²SCAN+rVV10 relaxation of a slab in our DFT code, 2 runs (36 to 60 atoms): 46 to 133 s each on 16 vCPUs (AMD EPYC).", "r²SCAN+rVV10 single point of a slab in our DFT code, 2 runs (36 to 60 atoms): 42 to 163 s each on 16 vCPUs (AMD EPYC).", "r²SCAN+rVV10 relaxation of a slab in our DFT code (24 atoms): 45 s on 16 vCPUs (AMD EPYC).", "r²SCAN+rVV10 single point of a slab in our DFT code (24 atoms): 144 s on 16 vCPUs (AMD EPYC)."]}